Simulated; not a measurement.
{"material": "amorphous Ga₁O₁.₂₉N₀.₁₄ on monolayer WS₂", "family": "amorphous insulators on monolayer channels", "design": {"channel": "WS2", "host": "Ga", "guest": null, "share": 0.3, "nitrogen": 0.1}, "what": "one periodic stack of amorphous Ga₁O₁.₂₉N₀.₁₄ and monolayer WS₂, with two interfaces", "formula": "Ga57W12H8N9O76S24", "method": "A stack is periodic, with one perfect trigonal prismatic sheet of 12 formula units between the two faces of a film of the insulator. The film was melted and quenched alone by the learned potential PET-MAD, with every mass set to 25 u, and four hydrogens on each face, which extra anions balance (two H₂O in an oxide). Restraints kept it within 21 Å, the anions apart, and each hydrogen on an anion near its face. That potential, with D3's dispersion, laid the sheet on the film and set the stack's height. Then r²SCAN+rVV10 relaxed its atoms for up to about eight steps at Γ, and r²SCAN at one other k-point lined up the sheet and the film's middle by the potentials at their atoms. The insulator's edges are medians over 6 cells of the glass alone, which PET-MAD quenched and r²SCAN relaxed. They are from PBE0 with 1/ε∞ of exact exchange, in one snapshot of PET-MAD's zero-point and 300 K vibrations. The sheet is cut from the 2H crystal, as r²SCAN+rVV10 relaxes that. Its edges are the free sheet's in HSE06, each moved as spin–orbit coupling moves r²SCAN's. The code is our DFT code, but for the crystal, the spin–orbit shifts and the glass's ε∞, which are VASP's.", "check_against_measurements": {"summary": "This method failed its check, against 20 barriers for holes by photoemission on MoS₂ and WS₂ of one or more layers. A change of insulator was 1.31 eV off (root mean square), where 0.5 was allowed and predicting no change gives 1.28. The values were 1.0 eV off, and the worst, one each of TiO₂ and ZnO, 2.5 eV. Three changes of channel on silica were 0.95 eV off, against 0.57. Six conduction edges by internal photoemission were from 0.4 eV too low to 1.4 eV too high. These figures are from before hydrogen was tethered to the anions in the melt. The channel's gap, which the barrier for electrons subtracts, is unchecked, as are the density, the permittivity and the bonds.", "properties": {}}, "caveats": ["The barriers rest on the dipoles of the film's faces, which the potential and the assumed amount of hydrogen set, and the standard errors leave that out. The potential feels no long-range field, and nothing keeps a film unpolarised. So a stack's barriers are for the film's middle, between faces whose own can differ by 2 eV. An insulator that is grown on a sheet may meet it quite differently, and its screening of the sheet's gap isn't included.", "A stack has a gap if r²SCAN gives it over 0.3 eV at its one k-point. The others are averaged in, and the mean is unsound if they are the majority.", "By our own rule, a cell is partly crystallised if its cations' strongest Bragg peak is over half a perfect crystal's. Glassy ones have 0.15 to 0.4 of it, and some lie between.", "The hybrid's gaps of these glasses can miss those of real films by about 2 eV either way. Silica's is 9.9 eV against a measured 8.9 (Afanas'ev and Stesmans, 2000).", "The quick quench leaves defects in some films, such as molecules of water, or silicon with under four anions."], "this_stack": {"electron_barrier_ev": -0.05, "hole_barrier_ev": 2.255, "r2scan_gap_at_one_k_point_ev": 2.045}, "mean_of_all_stacks": {"electron_barrier_ev": -0.213, "hole_barrier_ev": 2.412, "percent_with_a_gap": 93.75}, "partly_crystallised": false, "strongest_bragg_peak_of_the_cations": 0.214, "closest_pair_across_without_hydrogen": {"atoms": "S–O", "angstrom": 2.9}, "hydrogens_on_no_anion": 0, "oxygens_with_two_or_more_hydrogens": 0, "quench_ps": 15.0, "structure_from_learned_potential": {"lattice_angstrom": [[10.97, 0.0, 0.0], [-5.485, 9.5, 0.0], [0.0, 0.0, 26.029]], "sites_fractional": [["W", 0.1811, 0.6788, 0.0472], ["S", 0.8468, 0.3453, 0.9878], ["S", 0.8474, 0.3449, 0.108], ["W", 0.3471, 0.0119, 0.0472], ["S", 0.0134, 0.6774, 0.9874], ["S", 0.0161, 0.6824, 0.1063], ["W", 0.1803, 0.1788, 0.0473], ["S", 0.8451, 0.8441, 0.9875], ["S", 0.8484, 0.8466, 0.1077], ["W", 0.347, 0.5118, 0.0476], ["S", 0.0131, 0.1786, 0.9875], ["S", 0.0137, 0.1785, 0.1073], ["W", 0.5137, 0.8454, 0.0475], ["S", 0.18, 0.5112, 0.9873], ["S", 0.1799, 0.5129, 0.1075], ["W", 0.5128, 0.3442, 0.0486], ["S", 0.1804, 0.0124, 0.9869], ["S", 0.1796, 0.0115, 0.1069], ["W", 0.68, 0.6795, 0.0485], ["S", 0.3483, 0.3457, 0.9877], ["S", 0.346, 0.3452, 0.1079], ["W", 0.8465, 0.0117, 0.0475], ["S", 0.5143, 0.6784, 0.9878], ["S", 0.5126, 0.6791, 0.1079], ["W", 0.6801, 0.178, 0.0477], ["S", 0.3471, 0.8451, 0.9871], ["S", 0.3465, 0.8452, 0.1074], ["W", 0.8489, 0.5118, 0.0484], ["S", 0.5143, 0.1799, 0.9878], ["S", 0.5131, 0.1775, 0.1079], ["W", 0.0135, 0.846, 0.0466], ["S", 0.6819, 0.5121, 0.9903], ["S", 0.6813, 0.5122, 0.1083], ["W", 0.0135, 0.3451, 0.0477], ["S", 0.6806, 0.012, 0.9873], ["S", 0.6805, 0.0118, 0.1077], ["Ga", 0.9525, 0.8335, 0.6866], ["Ga", 0.407, 0.2948, 0.7573], ["O", 0.2267, 0.0155, 0.6055], ["Ga", 0.1916, 0.7836, 0.4436], ["O", 0.0298, 0.9957, 0.3281], ["Ga", 0.472, 0.8296, 0.6494], ["Ga", 0.3921, 0.8156, 0.7664], ["O", 0.142, 0.3328, 0.8638], ["O", 0.4849, 0.1139, 0.6462], ["O", 0.3638, 0.4845, 0.4184], ["Ga", 0.972, 0.5445, 0.2704], ["Ga", 0.9414, 0.3357, 0.4107], ["Ga", 0.0281, 0.4562, 0.7075], ["Ga", 0.9922, 0.1409, 0.4969], ["O", 0.5764, 0.8527, 0.7831], ["Ga", 0.7279, 0.057, 0.7883], ["O", 0.5745, 0.5208, 0.6327], ["O", 0.5419, 0.0229, 0.4389], ["O", 0.8634, 0.1929, 0.458], ["O", 0.7417, 0.7286, 0.8238], ["Ga", 0.687, 0.0509, 0.4838], ["Ga", 0.6972, 0.7829, 0.512], ["N", 0.141, 0.3741, 0.6968], ["Ga", 0.1492, 0.3463, 0.6226], ["O", 0.8904, 0.8427, 0.5119], ["Ga", 0.2921, 0.1877, 0.5718], ["O", 0.6919, 0.1323, 0.8457], ["N", 0.721, 0.751, 0.2914], ["Ga", 0.1827, 0.4445, 0.3018], ["Ga", 0.6217, 0.2277, 0.8109], ["O", 0.3796, 0.5204, 0.3109], ["Ga", 0.5462, 0.1553, 0.5787], ["O", 0.4547, 0.8089, 0.2803], ["O", 0.6037, 0.7181, 0.5732], ["Ga", 0.0908, 0.8699, 0.333], ["Ga", 0.6359, 0.2231, 0.6904], ["O", 0.2191, 0.2575, 0.7742], ["O", 0.1035, 0.0989, 0.5449], ["O", 0.5001, 0.2131, 0.4038], ["O", 0.3258, 0.8109, 0.603], ["N", 0.2958, 0.2199, 0.3392], ["O", 0.1231, 0.2732, 0.2697], ["Ga", 0.2712, 0.0253, 0.7941], ["O", 0.276, 0.9339, 0.3143], ["Ga", 0.5663, 0.6767, 0.7977], ["Ga", 0.4128, 0.1266, 0.4658], ["Ga", 0.0695, 0.1818, 0.7261], ["O", 0.8273, 0.7966, 0.3938], ["O", 0.7305, 0.4253, 0.4738], ["O", 0.4149, 0.6384, 0.6598], ["O", 0.2861, 0.1984, 0.4531], ["O", 0.0096, 0.0187, 0.6947], ["O", 0.9999, 0.591, 0.2034], ["Ga", 0.731, 0.6675, 0.6027], ["O", 0.6451, 0.6163, 0.4757], ["Ga", 0.1444, 0.5051, 0.5166], ["O", 0.1406, 0.9184, 0.4038], ["O", 0.758, 0.5472, 0.5601], ["O", 0.3055, 0.095, 0.7282], ["O", 0.2738, 0.696, 0.4968], ["N", 0.4688, 0.2298, 0.5334], ["O", 0.1735, 0.6069, 0.8647], ["O", 0.0338, 0.5394, 0.6429], ["Ga", 0.6419, 0.6573, 0.4091], ["Ga", 0.3657, 0.8611, 0.5344], ["Ga", 0.7775, 0.0824, 0.6014], ["O", 0.7393, 0.4263, 0.8038], ["O", 0.9671, 0.4697, 0.539], ["O", 0.3006, 0.3196, 0.6193], ["O", 0.7271, 0.2409, 0.6072], ["Ga", 0.908, 0.5932, 0.514], ["O", 0.0744, 0.5004, 0.446], ["Ga", 0.0363, 0.9125, 0.5681], ["O", 0.2992, 0.6137, 0.7741], ["Ga", 0.4264, 0.5362, 0.5952], ["O", 0.4311, 0.4487, 0.5305], ["O", 0.8904, 0.8306, 0.6183], ["O", 0.5594, 0.1625, 0.2988], ["Ga", 0.4173, 0.4074, 0.357], ["O", 0.7695, 0.4668, 0.2765], ["Ga", 0.9185, 0.1656, 0.2747], ["Ga", 0.5987, 0.4394, 0.517], ["O", 0.3815, 0.8689, 0.7019], ["N", 0.8117, 0.6535, 0.7111], ["Ga", 0.6705, 0.381, 0.4074], ["O", 0.5911, 0.4747, 0.8804], ["O", 0.5722, 0.3438, 0.7159], ["N", 0.9553, 0.7005, 0.8562], ["O", 0.6264, 0.1259, 0.75], ["O", 0.9054, 0.3301, 0.276], ["O", 0.266, 0.8534, 0.8037], ["O", 0.1379, 0.3333, 0.4968], ["O", 0.1573, 0.5972, 0.2925], ["Ga", 0.4105, 0.1342, 0.3352], ["O", 0.6584, 0.9623, 0.6479], ["Ga", 0.3051, 0.7801, 0.3169], ["Ga", 0.5312, 0.7118, 0.304], ["O", 0.5677, 0.7566, 0.3748], ["O", 0.1191, 0.8212, 0.6771], ["Ga", 0.1315, 0.7244, 0.6202], ["Ga", 0.2972, 0.9931, 0.6705], ["Ga", 0.8366, 0.5163, 0.743], ["Ga", 0.7619, 0.5707, 0.8483], ["Ga", 0.907, 0.3905, 0.6018], ["Ga", 0.3309, 0.5203, 0.7171], ["N", 0.4823, 0.5133, 0.7508], ["N", 0.3014, 0.743, 0.392], ["Ga", 0.8374, 0.9165, 0.3392], ["Ga", 0.2321, 0.5462, 0.4058], ["O", 0.6242, 0.8586, 0.4686], ["O", 0.0249, 0.5681, 0.7614], ["O", 0.1084, 0.0086, 0.8217], ["O", 0.2355, 0.5062, 0.5801], ["Ga", 0.0929, 0.6847, 0.8204], ["Ga", 0.9658, 0.8598, 0.4448], ["O", 0.4451, 0.5948, 0.8561], ["Ga", 0.9359, 0.8577, 0.8449], ["O", 0.8296, 0.3659, 0.7031], ["Ga", 0.0732, 0.1673, 0.83], ["O", 0.4368, 0.196, 0.8141], ["O", 0.9636, 0.689, 0.3158], ["Ga", 0.4964, 0.8472, 0.4157], ["O", 0.9985, 0.7045, 0.4579], ["Ga", 0.7369, 0.2945, 0.3056], ["O", 0.8058, 0.3546, 0.3741], ["O", 0.9583, 0.2494, 0.6114], ["O", 0.291, 0.9414, 0.4892], ["O", 0.1053, 0.3839, 0.3674], ["Ga", 0.2546, 0.5032, 0.8371], ["O", 0.815, 0.0441, 0.5364], ["Ga", 0.1637, 0.1146, 0.3923], ["Ga", 0.6176, 0.5333, 0.7009], ["O", 0.9304, 0.0119, 0.8756], ["O", 0.0522, 0.7473, 0.5615], ["O", 0.8625, 0.0454, 0.2209], ["Ga", 0.7616, 0.6053, 0.3138], ["Ga", 0.3114, 0.3664, 0.476], ["O", 0.8221, 0.0716, 0.332], ["O", 0.0088, 0.0532, 0.4367], ["O", 0.9252, 0.1327, 0.7792], ["O", 0.5532, 0.0081, 0.5444], ["N", 0.6214, 0.5032, 0.3675], ["H", 0.9302, 0.0826, 0.1934], ["H", 0.1741, 0.2315, 0.2883], ["H", 0.9076, 0.558, 0.1893], ["H", 0.7545, 0.7885, 0.2551], ["H", 0.5952, 0.4521, 0.9159], ["H", 0.1185, 0.5634, 0.8952], ["H", 0.4841, 0.5385, 0.8723], ["H", 0.8458, 0.0096, 0.8874]]}, "structure_after_r2scan": {"lattice_angstrom": [[10.97, 0.0, 0.0], [-5.485, 9.5, 0.0], [0.0, 0.0, 26.029]], "sites_fractional": [["W", 0.2508, 0.6933, 0.0401], ["S", 0.9181, 0.3606, 0.98], ["S", 0.9167, 0.3589, 0.101], ["W", 0.417, 0.0263, 0.04], ["S", 0.0838, 0.6927, 0.98], ["S", 0.086, 0.6947, 0.1004], ["W", 0.2492, 0.192, 0.041], ["S", 0.9162, 0.8587, 0.9803], ["S", 0.9174, 0.8595, 0.1008], ["W", 0.417, 0.5261, 0.0406], ["S", 0.0832, 0.1924, 0.9805], ["S", 0.0824, 0.1922, 0.1011], ["W", 0.5834, 0.8595, 0.0402], ["S", 0.2502, 0.5254, 0.9803], ["S", 0.2503, 0.5266, 0.1008], ["W", 0.5834, 0.3593, 0.0407], ["S", 0.2499, 0.0267, 0.9799], ["S", 0.2503, 0.0252, 0.1007], ["W", 0.7503, 0.6927, 0.0407], ["S", 0.415, 0.3577, 0.9811], ["S", 0.4166, 0.3593, 0.1011], ["W", 0.9163, 0.0259, 0.0405], ["S", 0.584, 0.6926, 0.9802], ["S", 0.5835, 0.6933, 0.1008], ["W", 0.7503, 0.1934, 0.04], ["S", 0.417, 0.8596, 0.9795], ["S", 0.4172, 0.86, 0.1005], ["W", 0.9185, 0.5268, 0.041], ["S", 0.5836, 0.1938, 0.9797], ["S", 0.5836, 0.1922, 0.1006], ["W", 0.0838, 0.8594, 0.0401], ["S", 0.7522, 0.5262, 0.9812], ["S", 0.7507, 0.5262, 0.1011], ["W", 0.0834, 0.3591, 0.0406], ["S", 0.75, 0.0263, 0.98], ["S", 0.7493, 0.0264, 0.1004], ["Ga", 0.9363, 0.8285, 0.689], ["Ga", 0.3922, 0.2922, 0.7596], ["O", 0.2098, 0.0116, 0.608], ["Ga", 0.1741, 0.7806, 0.4453], ["O", 0.0129, 0.9929, 0.3302], ["Ga", 0.455, 0.8258, 0.6509], ["Ga", 0.3769, 0.8137, 0.768], ["O", 0.1262, 0.331, 0.8645], ["O", 0.4686, 0.1121, 0.6484], ["O", 0.3434, 0.4791, 0.4203], ["Ga", 0.9546, 0.545, 0.2697], ["Ga", 0.9233, 0.3323, 0.4119], ["Ga", 0.0117, 0.4528, 0.7095], ["Ga", 0.9744, 0.1374, 0.4987], ["O", 0.5614, 0.85, 0.7846], ["Ga", 0.713, 0.0516, 0.7895], ["O", 0.5583, 0.5181, 0.6352], ["O", 0.5212, 0.0169, 0.4421], ["O", 0.8447, 0.188, 0.4586], ["O", 0.7265, 0.725, 0.826], ["Ga", 0.67, 0.0473, 0.4858], ["Ga", 0.6779, 0.7755, 0.5133], ["N", 0.126, 0.3718, 0.6988], ["Ga", 0.1333, 0.3432, 0.6246], ["O", 0.872, 0.8386, 0.5139], ["Ga", 0.2746, 0.1827, 0.5734], ["O", 0.6782, 0.1271, 0.8472], ["N", 0.7029, 0.7474, 0.2934], ["Ga", 0.1638, 0.4425, 0.3027], ["Ga", 0.6071, 0.2221, 0.8126], ["O", 0.3607, 0.5183, 0.3132], ["Ga", 0.5294, 0.1518, 0.5808], ["O", 0.4391, 0.8086, 0.2832], ["O", 0.5864, 0.7138, 0.575], ["Ga", 0.0731, 0.8666, 0.3347], ["Ga", 0.6192, 0.2199, 0.6926], ["O", 0.2043, 0.2538, 0.7759], ["O", 0.0859, 0.0941, 0.5468], ["O", 0.4833, 0.207, 0.4051], ["O", 0.3089, 0.8069, 0.6048], ["N", 0.2788, 0.2165, 0.3413], ["O", 0.1084, 0.271, 0.2718], ["Ga", 0.2567, 0.0243, 0.7972], ["O", 0.2586, 0.9311, 0.3162], ["Ga", 0.5518, 0.6739, 0.7999], ["Ga", 0.3973, 0.122, 0.4678], ["Ga", 0.055, 0.1796, 0.7276], ["O", 0.8101, 0.7942, 0.3958], ["O", 0.7121, 0.4197, 0.4749], ["O", 0.3991, 0.6353, 0.6621], ["O", 0.2713, 0.1954, 0.455], ["O", 0.997, 0.0142, 0.6982], ["O", 0.9857, 0.6033, 0.204], ["Ga", 0.714, 0.6639, 0.6046], ["O", 0.6266, 0.6104, 0.4768], ["Ga", 0.1279, 0.5017, 0.5184], ["O", 0.1235, 0.9149, 0.4057], ["O", 0.7397, 0.5432, 0.5615], ["O", 0.2938, 0.0929, 0.7312], ["O", 0.2574, 0.6924, 0.499], ["N", 0.4517, 0.2252, 0.5352], ["O", 0.1534, 0.6016, 0.8657], ["O", 0.0171, 0.5364, 0.6451], ["Ga", 0.6255, 0.6533, 0.4104], ["Ga", 0.3487, 0.858, 0.5361], ["Ga", 0.7607, 0.0797, 0.6033], ["O", 0.7232, 0.4209, 0.8074], ["O", 0.9507, 0.4661, 0.5413], ["O", 0.2839, 0.3153, 0.6209], ["O", 0.711, 0.2379, 0.6086], ["Ga", 0.8908, 0.5885, 0.516], ["O", 0.0562, 0.4953, 0.4482], ["Ga", 0.0183, 0.9084, 0.5702], ["O", 0.2834, 0.6125, 0.7757], ["Ga", 0.4098, 0.5317, 0.5971], ["O", 0.4145, 0.4447, 0.5324], ["O", 0.8733, 0.8262, 0.6209], ["O", 0.5428, 0.1631, 0.2997], ["Ga", 0.398, 0.4046, 0.3588], ["O", 0.753, 0.464, 0.2776], ["Ga", 0.9045, 0.1631, 0.2756], ["Ga", 0.5809, 0.4337, 0.5184], ["O", 0.3662, 0.8671, 0.7035], ["N", 0.7951, 0.6499, 0.7142], ["Ga", 0.6522, 0.3766, 0.4083], ["O", 0.5845, 0.4885, 0.8873], ["O", 0.5576, 0.3417, 0.7185], ["N", 0.9414, 0.6993, 0.8584], ["O", 0.6114, 0.1224, 0.7518], ["O", 0.8897, 0.3269, 0.2756], ["O", 0.2513, 0.8518, 0.8053], ["O", 0.1202, 0.3288, 0.4996], ["O", 0.1393, 0.5954, 0.2928], ["Ga", 0.3933, 0.1309, 0.3367], ["O", 0.6412, 0.9584, 0.6495], ["Ga", 0.2866, 0.7765, 0.3186], ["Ga", 0.5134, 0.7086, 0.3063], ["O", 0.5492, 0.752, 0.3772], ["O", 0.1032, 0.8172, 0.6794], ["Ga", 0.1149, 0.7211, 0.6221], ["Ga", 0.2808, 0.99, 0.6731], ["Ga", 0.8189, 0.5112, 0.7459], ["Ga", 0.7483, 0.5689, 0.8508], ["Ga", 0.8911, 0.387, 0.604], ["Ga", 0.3148, 0.5179, 0.7194], ["N", 0.4656, 0.5097, 0.7533], ["N", 0.2825, 0.7392, 0.3938], ["Ga", 0.8206, 0.9142, 0.3406], ["Ga", 0.2131, 0.5425, 0.4073], ["O", 0.6064, 0.8548, 0.471], ["O", 0.0079, 0.565, 0.7633], ["O", 0.0936, 0.0066, 0.8246], ["O", 0.2197, 0.5028, 0.5821], ["Ga", 0.0779, 0.6841, 0.8217], ["Ga", 0.9482, 0.8565, 0.4468], ["O", 0.4282, 0.5973, 0.858], ["Ga", 0.92, 0.8557, 0.8474], ["O", 0.813, 0.3623, 0.7051], ["Ga", 0.0567, 0.1646, 0.8315], ["O", 0.4236, 0.1955, 0.8176], ["O", 0.9461, 0.6859, 0.3178], ["Ga", 0.4768, 0.8412, 0.4184], ["O", 0.9808, 0.7007, 0.46], ["Ga", 0.7221, 0.2919, 0.3061], ["O", 0.7888, 0.3519, 0.375], ["O", 0.942, 0.2457, 0.614], ["O", 0.2722, 0.9373, 0.4915], ["O", 0.086, 0.382, 0.3683], ["Ga", 0.2381, 0.502, 0.8388], ["O", 0.7992, 0.0437, 0.5383], ["Ga", 0.148, 0.1107, 0.3945], ["Ga", 0.6012, 0.5308, 0.7033], ["O", 0.9094, 0.01, 0.8746], ["O", 0.0335, 0.7429, 0.5638], ["O", 0.853, 0.0398, 0.2228], ["Ga", 0.7443, 0.6016, 0.3154], ["Ga", 0.2935, 0.3619, 0.4781], ["O", 0.8059, 0.07, 0.3329], ["O", 0.9928, 0.0502, 0.439], ["O", 0.9101, 0.1315, 0.7798], ["O", 0.5362, 0.0045, 0.5467], ["N", 0.6029, 0.499, 0.3688], ["H", 0.9277, 0.0701, 0.1979], ["H", 0.1602, 0.2306, 0.2908], ["H", 0.8954, 0.5692, 0.1877], ["H", 0.7353, 0.7835, 0.2569], ["H", 0.5405, 0.3887, 0.8937], ["H", 0.093, 0.5552, 0.8948], ["H", 0.4668, 0.5452, 0.8768], ["H", 0.828, 0.0101, 0.8888]]}, "definitions": "The barrier for holes is the channel's valence edge less the insulator's, and that for electrons is the insulator's conduction edge less the channel's. By our own rule, the glass's valence edge passes over one filled level for every 20 anions, which in oxides usually puts it 0.2 to 0.7 eV under the highest, and with nitrogen can put it further. Its conduction edge passes over up to as many empty levels that are spread over fewer than ten atoms.", "run_times": ["r²SCAN and HSE06 on the channel in our DFT code, 2 runs (3 to 12 atoms): 22 to 28 s each on 16 vCPUs (AMD EPYC, Intel Xeon).", "melt, quench and vibrations of the glass with PET-MAD, 6 runs (124 atoms): 2,705 to 3,780 s each on 4 vCPUs (AMD EPYC).", "r²SCAN relaxation of the glass in our DFT code, 6 runs (124 atoms): 162 to 2,187 s each on 16 vCPUs (AMD EPYC, Intel Xeon).", "levels of the glass in our DFT code, once with HSE06 and twice with dielectric-dependent PBE0, 6 runs (124 atoms): 413 to 1,172 s each on 16 vCPUs (AMD EPYC, Intel Xeon).", "melt and quench of the film with PET-MAD, 16 runs (150 atoms): 1,989 to 5,674 s each on 4 vCPUs (AMD EPYC).", "relaxation of the sheet on the film with PET-MAD and D3, 16 runs (186 atoms): 515 to 1,269 s each on 4 vCPUs (AMD EPYC).", "r²SCAN+rVV10 relaxation of the stack in our DFT code, 16 runs (186 atoms): 65 to 136 s each on 16 vCPUs (AMD EPYC, Intel Xeon)."]}